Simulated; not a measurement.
{"formula": "RbAuO", "space_group": "I4/mmm", "property": "surface energy and band edges", "of": {"face": "(1 1 0)", "termination": "Rb2AuO2, with 2 Au at 2.09 Å beneath it as cut"}, "method": {"name": "r²SCAN on a slab, with HSE06 for the band edges that are marked so", "program": "dft", "known_error": "In our tests on ten faces, ionisation energies were on average 0.4 eV off in HSE06 and 0.8 in r²SCAN, and up to 1.1 and 1.7 too low (MgO), and seven faces' affinities 0.3 and 0.4 eV off on average, and up to 0.9 and 1.2; the surface energy is untested."}, "notes": ["The cut breaks 9.7 Rb–O (2.86 Å) bonds per nm², for the two new faces together.", "The slab is bare and stoichiometric. A learned potential (PET-OMat) chose its cut and starting positions, from which r²SCAN relaxed it, with its middle held. A reconstruction may have been missed.", "The values leave out spin–orbit coupling.", "The remaining notes are on the crystal's structure and ground state.", "In our tests on compounds of Rh, Ir, Pd, Pt or Au with oxygen or a halogen, the gap in r²SCAN was typically 30 to 50% narrower than HSE06's, which may itself be too wide."], "structure": {"cell": {"a": 9.953, "c": 5.833}, "sites": [["Rb", "8i", 0.3063, 0, 0], ["Au", "8h", 0.3506, 0.3506, 0], ["O", "8j", 0.2116, 0.5, 0]], "relaxed_in": "r²SCAN", "starting_structure": "a calculated one from the Materials Project", "slab": {"atoms": 36, "thickness_A": 21.1, "surface_cell": {"a": 5.83, "b": 7.62, "gamma": 67.5}}}, "values": {"surface_energy_J_per_m2": 0.23, "ionisation_energy_eV": 3.35, "electron_affinity_eV": 1.55, "ionisation_energy_hse06_eV": 4.08, "electron_affinity_hse06_eV": 1.36, "gap_at_face_eV": 1.79, "tensile_surface_stress_averaged_over_directions_N_per_m": 0.5, "outer_atoms_move_out_from_slab_middle_A": {"O": 0.0, "Au": 0.01, "Rb": 0.06}}, "ground_state": {"method": "r²SCAN", "program": "dft", "energy_above_hull_meV_per_atom": 0, "magnetic_order": "none"}, "run_times": {"this_property": ["The learned potential PET-OMat, first guess at the structure, which DFT may not use (12 atoms): 9 s on 4 vCPUs (AMD EPYC).", "The learned potential PET-OMat, screening and relaxations of candidate slabs, 3 runs (at most 128 atoms): from 32 s (1 face) to 7.8 min (13 faces) on 16 vCPUs, summing to 9.7 min.", "r²SCAN relaxation in a fixed cell, 6 runs (cell with vacuum): from 11 s (24 atoms, 9 k-points, 4 steps) to 43 s (36 atoms, 9 k-points, 5 steps) on 16 vCPUs (AMD EPYC), summing to 2.7 min.", "r²SCAN single point, 6 runs: from 8 s (12 atoms, 4×4×4 k-mesh) to 37 s (48 atoms, 4 k-points, cell with vacuum) on 4 vCPUs (AMD EPYC), summing to 1.8 min.", "r²SCAN single point, 6 runs (cell with vacuum): from 12 s (36 atoms, 16 k-points) to 22 s (72 atoms, 9 k-points) on 16 vCPUs (AMD EPYC), summing to 99 s.", "r²SCAN single point with band energies, 3 runs (cell with vacuum): from 39 s (36 atoms, 16 k-points, bands at 26 k-points) to 55 s (48 atoms, 9 k-points, bands at 20 k-points) on 16 vCPUs (AMD EPYC), summing to 2.5 min.", "r²SCAN single point with band energies (12 atoms, 45 k-points, bands at 1 k-point): 8 s on 4 vCPUs (AMD EPYC).", "HSE06 single point with band energies (12 atoms, 45 k-points, bands at 2 k-points): 23 s on 16 vCPUs (AMD EPYC).", "HSE06 single point, 3 runs (cell with vacuum): from 28 s (24 atoms, 9 k-points) to 1.8 min (48 atoms, 4 k-points) on 16 vCPUs (AMD EPYC), summing to 2.8 min.", "Together these used 5.4 vCPU-hours.", "These runs were for 3 cuts of its faces together."]}}